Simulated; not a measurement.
{"property": "adsorption energy", "adsorbate": "RuO4", "adsorbate_name": "ruthenium tetroxide", "adsorbate_formula": "O4Ru", "surface": "bare Ir(111)", "series": ["Adsorption of compounds of Ru on bare Ir(111), changing the ligands", "Adsorption of RuO4 on the close-packed faces of bare metals, changing the metal"], "definition": "The energy of the slab with one adsorbate, less those of the relaxed clean slab and the free adsorbate, so that a negative one means binding. It has no zero-point, thermal or spin–orbit term.", "method": "Plane-wave PAW DFT, with a dipole correction and Gaussian smearing of 0.2 eV, extrapolated to none. r²SCAN+rVV10 relaxed the slabs at a cutoff of 570 eV with a shifted 2×2 mesh, and their energies are single points with a shifted 3×3 mesh. rev-vdW-DF2 and vdW-DF2 each relaxed the lowest structure and its references again, with no search of its own (so a looser form may be lower in it) and with the slab scaled to its own lattice, at 510 eV (570 for vdW-DF2). The free adsorbate is in a box, at Γ with 0.01 eV of smearing. The DFT code's cutoffs are the middle of a smooth edge, and its single points have its search for lower electronic states. The slab's runs have no spin, and that with the adsorbate was tested for a magnetic state.", "slab": "The slab was cut from the bulk crystal, with 4 atomic layers. The lowest 2 are held at the bulk's places. Its cell has 64 Ir, and one adsorbate on one side, which is 0.98 per nm².", "search": "The learned potential PET-MAD with D3 and another learned potential proposed poses from 208 starts and 48 further moves. DFT took a few steps in 11 trials, and went on to relax 3. The search was for the whole molecule, and didn't look for its reactions, whose products may lie much lower. Starts were put in contact, so a barrier may lie between the gas and a structure here.", "known_errors": "Against 16 measured energies of NH₃ and small organic molecules on Cu, Ag, Au and Pt, r²SCAN+rVV10 failed our check. It missed them by 0.22 eV on average (31% of their mean), always binding too strongly, and changes between like cases by 0.22 eV (42%). The other methods' errors in the energies were 11% in rev-vdW-DF2, 34% in vdW-DF2 and 55% in RPBE (4 cases). None of those adsorbates had Ru. Against the RPA on its own structures, on Cu, Ru, Mo and TiN, r²SCAN+rVV10 bound molecules more strongly by 0.42 eV on average (44%, in 38 cases), and atoms and radicals by 0.45 eV (12%, in 17). rev-vdW-DF2 did so by 21% and 13%. In 70 random cases, two searches that were at least as thorough as this one differed by over 0.05 eV in five (by up to 1.2 eV, or about 50%), and in a sixth only one of them found a minimum with the molecule whole. So a lower structure is missed in a few per cent or more. In 25 cases, 1.3 to 2 times the area moved the energy by 0.02 eV on average (1%), and 0.19 at most. On ten metallic faces two more held layers moved CO's and O's energies by 0.06 eV on average (2%), and by 0.13 at most. ", "adsorption_energy_eV": {"r²SCAN+rVV10": -3.4, "rev-vdW-DF2": -2.9, "vdW-DF2": -2.3}, "agreement": "The 3 functionals agree on the sign. They span 1.10 eV, or 32% of r²SCAN+rVV10's value.", "lower_product_from_another_start": {"about": "So in r²SCAN+rVV10 the whole adsorbate is at best metastable. The barrier to this wasn't calculated and may be high, and other products may lie lower.", "binding": "It is split into O3Ru (bonded to the surface's Ir) and O (bonded to the surface's Ir). Within the adsorbate 1 Ru–O bond opened.", "energy_from_the_same_zero_eV": {"r²SCAN+rVV10": -3.74, "rev-vdW-DF2": -3.13, "vdW-DF2": -2.61}}, "log10_of_the_desorption_rate_per_s": {"about": "Only an estimate, which takes the binding energy for the barrier. Its prefactor of 1e16 per second is assumed, and could be off by two or three powers of ten. Each 0.1 eV of error in the energy is about another, and r²SCAN+rVV10 mostly binds too strongly, so the true rate is probably higher, and may lie outside the range. A reaction may come first.", "150 °C": {"r²SCAN+rVV10": -24, "range_over_the_functionals": [-24, -11]}, "300 °C": {"r²SCAN+rVV10": -14, "range_over_the_functionals": [-14, -4]}}, "in_r²SCAN+rVV10": {"geometry": {"about": "A bond here is a distance within 0.4 Å of the sum of two covalent radii, or 0.3 Å with H.", "binding": "Its Ru is bonded to 1 Ir of the surface; 3 of its O are each bonded to 1 Ir of the surface.", "bonds_to_the_surface": {"adsorbate Ru (which had bonds to 4 O) to surface Ir": {"ang": [2.56], "bond_index_ICOBI": [0.46]}, "adsorbate O (which had bonds to 1 Ru) to surface Ir": {"ang": [1.89, 1.9, 1.94], "bond_index_ICOBI": [0.65, 0.62, 0.57]}}, "height_of_its_lowest_O_over_the_outermost_Ir_ang": 1.92, "its_most_changed_bonds_free_and_adsorbed_ang": {"Ru–O": [[1.682, 1.923], [1.682, 1.909], [1.682, 1.877], [1.682, 1.669]]}, "largest_move_in_the_slab_but_for_H_ang": {"Ir": 0.12}, "shortest_distance_to_its_periodic_images_ang": 7.81}, "parts_of_the_energy_eV": {"straining_the_slab": 0.35, "straining_the_adsorbate": 5.26, "joining_the_two_in_those_shapes": -9.01}, "rVV10's_term_within_the_whole_eV": -0.57, "bader_charges_e": {"net_on_the_adsorbate's_atoms": -1.19, "at_its_closest_bonds_before_and_after": {"adsorbate Ru (which had bonds to 4 O)": [2.42, 1.77], "adsorbate O (which had bonds to 1 Ru)": [-0.61, -0.79], "surface Ir": [-0.07, -0.09]}}, "dipole_of_the_free_adsorbate_debye": 0.0, "work_function_clean_and_covered_eV": [5.63, 6.09], "d_band_centre_of_the_clean_site_from_the_fermi_level_eV": {"Ir": -2.32}, "vibrations": {"about": "Harmonic and unscaled. The slab is fixed but for atoms bonded to the adsorbate (unless 6.5 or more times as heavy as their partner), so some modes are partly the slab's. The zero-point change is with all of it fixed. The adsorbed list has only modes with over 12% of their kinetic energy on the adsorbate. Modes against the surface are rough, and those under 100 cm⁻¹ aren't listed.", "free_per_cm": [987, 986, 986, 966, 363, 363, 363, 336, 336], "adsorbed_per_cm": [958, 626, 603, 587, 504, 484, 443, 344, 298, 242, 195, 163, 158, 147, 134, 126, 111], "change_of_zero_point_energy_on_adsorption_eV": 0.01}, "other_relaxed_structures": [{"binding": "3 of its O are each bonded to 1 Ir of the surface.", "closest_bonds": ["adsorbate O (which had bonds to 1 Ru) to surface Ir, 1.96 Å", "adsorbate O (which had bonds to 1 Ru) to surface Ir, 1.96 Å"], "energy_from_the_same_zero_eV": -3.35}], "structure": {"about": "In Å, from the slab's nearest atom, with z along the outward normal.", "cell_ang": [[10.844, 0.0, 0.0], [-5.422, 9.391, 0.0], [0.0, 0.0, 24.0]], "adsorbate": ["Ru -1.91 1.44 2.21", "O -3.57 2.31 1.83", "O -1.43 2.21 3.61", "O -2.83 -0.16 1.88", "O -0.33 0.42 1.81"], "nearest_atoms_of_the_slab": ["Ir 0.00 0.00 0.00", "Ir -4.08 2.35 -0.01", "Ir -2.79 -0.08 -0.05", "Ir -1.34 2.40 -0.10", "Ir -2.73 4.74 -0.13", "Ir 1.37 2.37 -0.14", "Ir -4.10 -2.40 -0.13", "Ir -5.50 -0.03 -0.13", "Ir -1.37 -2.41 -0.13", "Ir -5.45 4.69 -0.13", "Ir 2.70 -0.02 -0.12", "Ir 1.34 -2.36 -0.12", "Ir -6.81 2.34 -0.13"]}}, "as_the_other_functionals_relaxed_it": {"rev-vdW-DF2": {"lattice_longer_by_percent": 0.6, "bond_from_its_Ru_to_Ir_ang": 2.59}, "vdW-DF2": {"lattice_longer_by_percent": 4.0, "bond_from_its_Ru_to_Ir_ang": 2.67}}, "orbital_levels_from_the_vacuum_eV": {"about": "An empty level within 1.2 eV of the vacuum is left out.", "r²SCAN+rVV10": {"free_adsorbate": {"highest_filled": -9.23, "lowest_empty": -5.73}}}, "runs_below": "They are those on the slab with its adsorbate, and any that ran out of memory. The references' had like inputs, and are left out with their warnings. The first steps were stopped after six on purpose, which the DFT code can call a failure.", "run_times": ["relaxations with a learned potential, and not DFT (69 atoms): 12 s on one shared H100.", "search for poses with the learned potential PET-MAD-S 1.6.0 and D3 (69 atoms): 527 s on 16 vCPUs (AMD EPYC).", "r²SCAN+rVV10 first steps from several poses in the DFT code, 4 runs (69 atoms): 345 to 497 s each on 8 vCPUs (AMD EPYC, Intel Xeon).", "r²SCAN+rVV10 relaxation, 2 runs (69 atoms): 143 to 226 s each on 8 vCPUs (AMD EPYC, Intel Xeon).", "r²SCAN+rVV10 forces at displaced structures, for vibrations, in the DFT code (69 atoms): 4,132 s on 8 vCPUs (Intel Xeon).", "r²SCAN+rVV10 single point (69 atoms): 1,012 s on 16 vCPUs (AMD EPYC).", "r²SCAN+rVV10 single point, 2 runs (69 atoms): 410 to 544 s each on 8 vCPUs (AMD EPYC, Intel Xeon).", "rev-vdW-DF2 relaxation, 2 runs (69 atoms): 110 to 256 s each on 8 vCPUs (AMD EPYC, Intel Xeon).", "rev-vdW-DF2 single point, 2 runs (69 atoms): 97 to 107 s each on 8 vCPUs (AMD EPYC, Intel Xeon).", "vdW-DF2 relaxation, 2 runs (69 atoms): 294 to 636 s each on 8 vCPUs (AMD EPYC, Intel Xeon).", "vdW-DF2 single point, 2 runs (69 atoms): 134 to 166 s each on 8 vCPUs (AMD EPYC)."]}